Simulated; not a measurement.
{"formula": "LaAg5F8", "space_group": "I-4m2", "property": "dielectric response", "method": {"name": "r²SCAN perturbation theory, at 0 K", "program": "dft", "known_error": "In our tests against measurements, in r²SCAN, electronic permittivities under 5, in transition metals' compounds, were typically 10% off (4 crystals), and static ones under 20 were 4% off (85, mostly measured at room temperature)."}, "notes": ["In our tests on crystals that have gaps under 1.5 eV and no Pb or Bi, the electronic permittivity was up to 40% off.", "The indices and the reflectance, at normal incidence, hold well below the gap and above the vibrations, and the polarisability is by Clausius and Mossotti's relation. A single permittivity is a mean over directions, and the single index and the reflectance follow from the mean electronic permittivity. The principal indices are listed lowest first, and the birefringence is their spread.", "Tensors have x along a and y in the plane of a and b, and a Born tensor is that of the atom at its site's listed position, with a row for each direction of the field. An element's sites are numbered in the structure's order.", "The listed frequencies are harmonic, at Γ and transverse, with each degenerate set given once, and a negative one is imaginary. Stability away from Γ wasn't calculated.", "The static permittivity is for a cell that keeps its shape, so it leaves out any part from a piezoelectric strain.", "The remaining notes are on the crystal's structure and ground state.", "r²SCAN puts Cu's and Ag's filled d levels too high, so such a compound's gap is typically 1 to 2 eV too narrow, and can close."], "caution": "Some of these results are doubtful; see the notes after them.", "values": {"static_permittivity": 10.8, "electronic_permittivity": 3.29, "ionic_permittivity": 7.52, "refractive_index": 1.82, "principal_refractive_indices": [1.811, 1.817, 1.817], "birefringence": 0.007, "reflectance_below_the_gap": 0.084, "electronic_polarisability_Å3_per_formula_unit": 22.1, "static_permittivity_tensor": [[10.7, 0, 0], [0, 10.7, 0], [0, 0, 11.0]], "electronic_permittivity_tensor": [[3.3, 0, 0], [0, 3.3, 0], [0, 0, 3.28]], "born_charges_e": [{"site": "Ag1", "mean": 1.42, "tensor": [[1.64, 0, 0], [0, 1.64, 0], [0, 0, 0.99]]}, {"site": "Ag2", "mean": 1.35, "tensor": [[1.46, 0, -0.04], [0, 1.07, 0], [-0.02, 0, 1.51]]}, {"site": "La", "mean": 4.13, "tensor": [[3.91, 0, 0], [0, 3.91, 0], [0, 0, 4.58]]}, {"site": "F1", "mean": -1.4, "tensor": [[-1.76, 0, -0.03], [0, -1.21, 0], [-0.06, 0, -1.24]]}, {"site": "F2", "mean": -1.33, "tensor": [[-1.44, 0, 0.11], [0, -0.89, 0], [0.17, 0, -1.66]]}], "infrared_active_frequencies_cm-1": [25, 46, 69, 76, 86, 110, 135, 158, 175, 176, 202, 203, 240, 274, 286, 294, 316], "permittivity_that_each_adds": [0.01, 0.8, 0.03, 0.01, 2.1, 0.01, 0.0, 0.03, 1.6, 0.11, 0.0, 1.25, 0.52, 0.3, 0.37, 0.29, 0.09], "other_optical_frequencies_cm-1": [-10, 63, 72, 88, 93, 123, 164, 175, 214, 261, 309, 416], "highest_polar_longitudinal_frequency_cm-1": 378}, "structure": {"cell": {"a": 7.572, "c": 7.46}, "sites": [["Ag", "2a", 0, 0, 0], ["Ag", "8i", 0.2474, 0, 0.3272], ["La", "2c", 0, 0.5, 0.25], ["F", "8i", 0.2014, 0, 0.6492], ["F", "8i", 0.3133, 0, 0.0197]], "relaxed_in": "r²SCAN", "starting_structure": "a calculated one from the Alexandria database"}, "ground_state": {"method": "r²SCAN", "program": "dft", "energy_above_hull_meV_per_atom": 41, "magnetic_order": "none"}, "notes_on_the_results": {"notes": ["The least direct gap is only 1.49 eV in r²SCAN, whose gaps are usually too narrow, so the electronic permittivity and the figures that grow with it may be too large. In our tests r²SCAN's ε∞ was 7% above measurement in GaAs, but 29% in Cu₂O, whose band edge has d states.", "Of the 7.52 that the ions add to the mean permittivity, 2.10 comes from the vibration at 86 cm⁻¹ (kinetic energy 57% F and 36% Ag), 1.60 from that at 175 cm⁻¹ (79% F, 11% La and 10% Ag) and 1.25 from that at 203 cm⁻¹ (77% F and 16% La).", "The lowest optical vibration's kinetic energy is 86% Ag and 14% F, and the highest one's 100% F.", "The lowest frequency is too near zero to tell whether the crystal would distort, since for such a vibration a real one under 20 cm⁻¹ can't be told from an imaginary one.", "By site, the lowest vibration's kinetic energy is 86% Ag2 and 10% F1."]}, "run_times": {"this_property": ["r²SCAN DFPT Γ-point phonons, permittivity and Born charges with their ground state (14 atoms, 5×5×5 k-mesh, further k-points of its own for the field's response): 5.0 min on 4 vCPUs (Intel Xeon 6975P-C)."]}}